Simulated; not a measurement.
{"formula": "FeIn2SbO7", "space_group": "Imma", "property": "band gap", "method": {"name": "HSE06, without phonons or spin–orbit coupling, but for the values that name the coupling", "program": "dft", "known_error": "In our tests on 44 magnetic insulators of 3d metals, HSE06 missed the measured gap, mostly an edge of absorption, by 0.7 eV on average, and was usually too wide."}, "notes": ["That is with the moments along c, and is only an estimate, since a magnet's band edges may be other states in the two methods.", "Coordinates of k are in the reciprocal axes of the conventional cell.", "The remaining notes are on the crystal's structure and ground state.", "r²SCAN+U can choose the wrong magnetic order, or give one to a crystal that really has none."], "structure": {"cell": {"a": 7.099, "b": 7.174, "c": 10.047}, "sites": [["Fe", "4c", 0.25, 0.25, 0.25], ["In", "4a", 0, 0, 0], ["In", "4d", 0.25, 0.25, 0.75], ["Sb", "4b", 0, 0, 0.5], ["O", "4e", 0, 0.25, 0.1502], ["O", "4e", 0, 0.25, 0.576], ["O", "4e", 0, 0.25, 0.8678], ["O", "16j", 0.2051, 0.0322, 0.372]], "relaxed_in": "r²SCAN+U (U = 2.5 eV on Fe)", "starting_structure": "a calculated one from the Alexandria database"}, "values": {"band_gap_eV": 1.96, "gap_type": "indirect", "valence_top_at": "zone-boundary point k = (0.5, 0.5, 0)", "conduction_bottom_at": "Γ", "least_direct_gap_eV": 2.1, "least_direct_gap_at": "Γ", "band_gap_with_spin_orbit_eV": 1.96, "sizes_of_the_largest_moments_within_atomic_spheres_μB": {"Fe": 4.06}}, "ground_state": {"method": "r²SCAN+U", "program": "dft", "energy_above_hull_meV_per_atom": 84, "band_gap_eV": 1.06, "band_gap_with_spin_orbit_eV": 1.06, "magnetic_order": "antiferromagnetic"}, "notes_on_the_results": {"notes": ["Spin–orbit coupling doesn't change the gap in r²SCAN+U on this structure, and so is taken not to change HSE06's."]}, "run_times": {"this_property": ["HSE06 single point with band energies (22 atoms, 3×3×3 k-mesh, bands at 4 k-points, spin-polarised): 39 s on 16 vCPUs (AMD EPYC)."]}}